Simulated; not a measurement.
{"formula": "PtGaTaO6", "space_group": "P4_2nm", "property": "Bader charges", "method": {"name": "r²SCAN, with Bader's analysis of the density", "program": "our DFT code", "known_error": "In our tests on over 100 crystals, our DFT code's and VASP's mean charges of an element differed by 0.01 e in the median, and by about 0.3 e at most, in perchlorates, where our DFT code's match a calculation with all the electrons."}, "notes": ["A Bader charge is not an oxidation state: in a salt it's usually smaller, and in an alloy it also counts how the atoms share the space.", "Our own script averages the atoms' charges, and gives any maximum of the density on a bond between two like atoms of a non-metal or metalloid to those atoms.", "The values leave out spin–orbit coupling.", "The remaining notes are on the crystal's structure and ground state.", "In our tests on compounds of Rh, Ir, Pd, Pt or Au with oxygen or a halogen, the gap in r²SCAN was typically 30 to 50% narrower than HSE06's, which may itself be too wide."], "values": {"mean_charges_e": {"Pt": 1.72, "Ga": 2.05, "Ta": 3.06, "O": -1.14}, "mean_basin_volumes_Å3": {"Pt": 12.3, "Ga": 7.0, "Ta": 9.0, "O": 11.6}}, "structure": {"cell": {"a": 4.619, "c": 9.177}, "sites": [["Pt", "2a", 0, 0, 0], ["Ga", "2a", 0, 0, 0.3332], ["Ta", "2a", 0, 0, 0.6669], ["O", "4c", 0.1928, 0.1928, 0.169], ["O", "4c", 0.1939, 0.1939, 0.5015], ["O", "4c", 0.1982, 0.1982, 0.829]], "relaxed_in": "r²SCAN", "starting_structure": "a calculated one from the Alexandria database"}, "ground_state": {"method": "r²SCAN", "program": "our DFT code", "energy_above_hull_meV_per_atom": 27, "magnetic_order": "none"}, "run_times": {"this_property": ["Our DFT code, r²SCAN single point with Bader charges (18 atoms, 192 k-points): 31 s on 4 vCPUs (AMD EPYC)."]}}